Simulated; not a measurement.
{"formula": "Cd4BeS5", "space_group": "I-4", "property": "point defect", "of": {"defect": "Cd on S's site", "site": ["S", "8g", 0.0837, 0.8217, 0.786]}, "method": {"name": "HSE06 supercell at one k-point, with the atoms held where r²SCAN left them after a search in PBEsol, and corrected for its size", "program": "VASP 6.6.1, with our DFT code for the band gap and the permittivities, and pydefect 0.10.1 for the correction"}, "notes": ["Only the nearest neighbours are listed, so longer bonds may be left out.", "The remaining notes are on the crystal's structure and ground state.", "The gap in r²SCAN is typically 20 to 30% too narrow, by our tests."], "caution": "Some of these results are doubtful; see the notes after them.", "values": {"host_band_gap_eV": 2.6, "stable_charges": null, "transition_levels": [{"charges": "+2/0", "above_valence_band_eV": null, "below_conduction_band_eV": null}]}, "structure": {"cell": {"a": 8.922, "c": 5.691}, "sites": [["Cd", "8g", 0.1045, 0.2902, 0.4999], ["Be", "2a", 0, 0, 0], ["S", "2c", 0, 0.5, 0.25], ["S", "8g", 0.0837, 0.8217, 0.786]], "relaxed_in": "r²SCAN", "starting_structure": "a calculated one, made by putting other elements into a structure from the Materials Project or the Crystallography Open Database and relaxing it with the learned potential PET-OMat"}, "ground_state": {"method": "r²SCAN", "program": "our DFT code", "energy_above_hull_meV_per_atom": 25, "magnetic_order": "none"}, "notes_on_the_results": {"notes": ["Charges from +2 to −4 were calculated, in a supercell of 50 atoms whose images lie 10.6 Å apart. There, at one mean-value k-point, away from Γ, VASP relaxed 22 defect structures with PBEsol, and then, with r²SCAN, the best at each charge that the defect held. A relaxation stops, often at its first step in the second functional, once it is predicted to gain under 4 meV more in the first or 8 meV in the second, and that gain is counted. One that runs out of steps may have up to 50 meV left. The size correction (after Kumagai and Oba) uses a static permittivity of 9.1. Of two sites it is on the one that is lowest at a charge of −4, by 0.02 eV in PBEsol. Its other charges were started only there, and on another site its levels may differ.", "VASP then ran HSE06 on three of the defect's structures and on the perfect cell, with the atoms held. Those are the states that were stable in r²SCAN or might become so, and the hybrid hasn't tested any other charge. The valence-band top is the perfect cell's highest level, moved by r²SCAN's step from its k-point to the true top, and the gap of 2.6 eV is HSE06's by our DFT code.", "As the Fermi level rises through the gap, the defect's charge seems to go from +2 to 0. (+2/0) isn't settled: at a charge of +1, the search for a trapped electron found only one that has at most a quarter of its orbital on any one atom, and whose depth this method can't give. Such a carrier can still be a small polaron that one atom shares with its neighbours. By r²SCAN or r²SCAN+rVV10, with the self-interaction taken out, most that we examined had over two thirds of their orbital on seven atoms. Whatever that state's energy, the charges +2 and 0 cross 2.07 eV above the valence-band top and 0.52 eV below the conduction-band bottom. The charge of 0 may not be stable at all, since the state at a charge of +1 may lie lower. No negative state was found to be stable in the gap (though the crossing (0/−1) lies only 0.33 eV inside the conduction band).", "Counting from the valence-band top, the study from r²SCAN's energies, in the same gap, has (+2/0) unsettled at 1.98 eV. Not all of that study's levels are settled.", "At a charge of 0, it has 1 Be at 2.58 Å, 3 Cd at 2.68 to 2.85 Å and 1 S at 3.14 Å, where S had 1 Be at 2.14 Å and 3 Cd at 2.55 Å, and lies 0.6 Å off the site. At a charge of +2, it has 1 Be at 2.70 Å and 3 Cd at 3.00 Å, where S had 1 Be at 2.14 Å and 3 Cd at 2.55 Å, and one Be atom has moved 0.8 Å away from the defect's site.", "HSE06 often makes so wide a gap too narrow, by a few tenths of an eV or, in the widest, by over 2 eV, so levels may lie further from one edge or both than is given, and one just inside the true gap may be missed."], "on_the_method": {"known_error": "This sort of defect wasn't checked systematically, but donors' levels deeper than 0.1 eV were 0.3 eV from measured ones on average, and anion vacancies' 0.5 eV."}}, "run_times": {"this_property": ["Our DFT code, r²SCAN single point (10 atoms, 45 k-points): 7 s on 4 vCPUs (Intel Xeon 6975P-C).", "Our DFT code, HSE06 single point (10 atoms, 45 k-points): 35 s on 16 vCPUs (AMD EPYC).", "Our DFT code, r²SCAN single point with band energies (10 atoms, 5×5×5 k-mesh, bands at 4 k-points): 13 s on 4 vCPUs (AMD EPYC).", "Our DFT code, r²SCAN DFPT Γ-point phonons, permittivity and Born charges with their ground state (10 atoms, 81 k-points, further k-points of its own for the field's response): 49 s on 16 vCPUs (AMD EPYC).", "pydefect, finite-size charge corrections, 34 runs: 2 to 5 s each on 4 vCPUs, summing to 99 s.", "Its runs, timed or not, include those on the perfect crystal, and the semilocal search for the defect's structures."]}}